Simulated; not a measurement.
{"formula": "Na5H29I2O24", "space_group": "P-1", "property": "Bader charges", "method": {"name": "r²SCAN+rVV10, with Bader's analysis of the density", "program": "our DFT code", "known_error": "In our tests on over 100 crystals, our DFT code's and VASP's mean charges of an element differed by 0.01 e in the median, and by about 0.3 e at most, in perchlorates, where our DFT code's match a calculation with all the electrons."}, "notes": ["Sites are numbered by element in the order of the structure's list, and are given only where an element's atoms differ by 0.05 e or more.", "A Bader charge is not an oxidation state: in a salt it's usually smaller, and in an alloy it also counts how the atoms share the space.", "Our own script averages the atoms' charges, and gives any maximum of the density on a bond between two like atoms of a non-metal or metalloid to those atoms.", "The values leave out spin–orbit coupling.", "The remaining notes are on the crystal's structure and ground state.", "The gap in r²SCAN+rVV10 is typically 20 to 30% too narrow, by our tests."], "caution": "The crystal's structure or ground state is in some doubt; see the notes after the results.", "values": {"mean_charges_e": {"Na": 0.9, "H": 0.62, "I": 3.55, "O": -1.23}, "charges_of_unlike_sites_e": {"H1": 0.62, "H2": 0.62, "H3": 0.6, "H4": 0.62, "H5": 0.63, "H6": 0.63, "H7": 0.58, "H8": 0.62, "H9": 0.64, "H10": 0.62, "H11": 0.63, "H12": 0.64, "H13": 0.64, "H14": 0.63, "H15": 0.61, "O1": -1.28, "O2": -1.31, "O3": -1.3, "O4": -1.24, "O5": -1.16, "O6": -1.26, "O7": -1.29, "O8": -1.14, "O9": -1.19, "O10": -1.3, "O11": -1.18, "O12": -1.16}, "mean_basin_volumes_Å3": {"Na": 8.8, "H": 1.9, "I": 9.0, "O": 18.2}}, "structure": {"cell": {"a": 8.915, "b": 8.98, "c": 8.599, "alpha": 122.31, "beta": 97.62, "gamma": 95.81}, "sites": [["Na", "1a", 0, 0, 0], ["Na", "2i", 0.1064, 0.6096, 0.8489], ["Na", "2i", 0.3761, 0.3617, 0.6279], ["H", "1c", 0, 0.5, 0], ["H", "2i", -0.0781, 0.6844, 0.6276], ["H", "2i", 0.0433, 0.8227, 0.2141], ["H", "2i", 0.1634, 0.1737, 0.6748], ["H", "2i", 0.0769, 0.8027, 0.646], ["H", "2i", 0.1595, 0.3569, 0.8569], ["H", "2i", 0.1792, 0.5763, 0.1767], ["H", "2i", 0.2038, 0.933, 0.2544], ["H", "2i", 0.2775, 0.3231, 0.2654], ["H", "2i", 0.2533, 0.0944, 0.9203], ["H", "2i", 0.3017, 0.5278, 0.4208], ["H", "2i", 0.3457, 0.0791, 0.0766], ["H", "2i", 0.3966, 0.7431, 0.8099], ["H", "2i", 0.4295, 0.7112, 0.9696], ["H", "2i", 0.4366, 0.7469, 0.2437], ["I", "2i", 0.4056, 0.9532, 0.616], ["O", "2i", 0.0278, 0.7447, 0.7003], ["O", "2i", 0.1445, 0.2941, 0.7169], ["O", "2i", 0.1142, 0.4708, 0.0634], ["O", "2i", 0.107, 0.8687, 0.1598], ["O", "2i", 0.2128, 0.981, 0.6527], ["O", "2i", 0.256, 0.1208, 0.0464], ["O", "2i", 0.2811, 0.4086, 0.4001], ["O", "2i", 0.3813, 0.0329, 0.437], ["O", "2i", 0.3578, 0.7199, 0.4112], ["O", "2i", 0.3667, 0.6562, 0.8423], ["O", "2i", 0.4799, 0.2178, 0.8027], ["O", "2i", 0.476, 0.914, 0.7935]], "relaxed_in": "r²SCAN+rVV10", "starting_structure": "a calculated one from the Materials Project"}, "ground_state": {"method": "r²SCAN+rVV10", "program": "our DFT code", "energy_above_hull_meV_per_atom": 26, "magnetic_order": "none"}, "notes_on_the_results": {"notes": ["The remaining notes are on the crystal's structure and ground state.", "The crystal's relaxation moved far from the starting structure."]}, "run_times": {"this_property": ["Our DFT code, r²SCAN+rVV10 single point with Bader charges (60 atoms, 100 k-points): 46 s on 16 vCPUs (AMD EPYC)."]}}